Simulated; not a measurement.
{"property": "core-level binding energies and their shifts (XPS)", "surface": "bare AlN(10-10)", "species": "C4F6 (hexafluorobutadiene), after a reaction on the surface. It is split into 3 × F (bonded to the surface's Al) and C4F3 (bonded to the surface's Al and N). Within the adsorbate 3 C–F bonds opened. Within the slab 2 Al–N bonds opened and 2 Al–N bonds formed.", "structure_from": "r²SCAN+rVV10 in our DFT code relaxed it, after a search with a learned potential. That search was for the whole adsorbate and met this product on the way, so other products may lie lower, and the barrier to it wasn't calculated. In that functional it lies at -9.69 eV from the clean slab and the free adsorbate.", "series": ["Core levels of the products of the adsorption of the fluorocarbons on bare AlN(10-10), changing the carbon frame", "Core levels of the products of the adsorption of C4F6 on the bare nonpolar faces of hexagonal semiconductors, changing the compound"], "slab": "The slab was cut from the bulk crystal, with 4 bilayers and a bare, relaxed back. The lowest 2 are held. Here its cell has 48 Al, 48 N, 6 F and 4 C in all, on 0.93 nm², which makes 1.08 of the added species per nm².", "definition": "A binding energy is the energy that takes one electron out of that atom's core shell, with the other electrons relaxed and the nuclei held, as in the main line of an X-ray photoelectron spectrum (XPS). It counts from the clean face's vacuum level, with the substrate's own lines held where they are on the clean face, as spectra are aligned in practice. A measured spectrum counts from the sample's Fermi level, and so lies several eV lower, so it's the distances between the lines here, the substrate's included, that compare with one. A shift is this line less the other, so that a positive one is a higher binding energy. Its initial-state part is the change in the depth of the shell's Kohn–Sham level without a hole, and its final-state part is the rest, which is negative where the hole is better screened. Satellites, multiplets and vibrations are left out.", "method": "Plane-wave PAW DFT in VASP 6.6.1, in r²SCAN, HSE06 and PBEsol, all on that one structure, with a cutoff of 450 eV, real-space projectors, Gaussian smearing of 0.05 eV, the Γ point, and the Coulomb kernel cut off across the vacuum. The PAW files are Al_GW, N_GW, F and C. Each energy is the difference of two self-consistent total energies, with and without the hole (ΔSCF). The hole is spherical and has no spin, and the rest of the core is frozen. The runs have no spin. The electron leaves the slab. Our own classical correction turns the thin slab, with a hole in every cell, into a thick solid with one hole. It treats the hole as a charge in a layered dielectric (after Komsa and Pasquarello, Phys. Rev. Lett. 110, 095505, 2013), whose permittivity is the slab's own answer to a field in r²SCAN. With a hole the bands' fillings are held, with few or no empty bands, so VASP's warnings of too few bands and of their order are expected. The energy is minimised until a step gains under 3 meV, or for at most 16 steps (twice, if those still gain over 30), in PBEsol from the ground state's orbitals, and then in each other functional from the last one's. That aims at the state which grows out of the ground state, though where the hole pulls an empty level down, electrons can drift into it. Charges are Bader's, from critic2, and count the hole's own. They're only a rough guide to a shift, since a hole makes its atom's basin swell, and the border between two atoms of one element moves easily. So a species' gain of Bader electrons overstates what the hole draws from the slab, most of all where its atom is bonded to the surface. A bond here is a distance within about 0.4 Å of the sum of two covalent radii.", "scale": "The calculation gives only differences, so each functional is made to match one measured line of each element, which no shift depends on: F 1s at 694.31 eV in HF gas (as given by Beach, 1985); C 1s at 290.84 eV in CH4 gas (as given by Wang and Chong, 2025); Al 2p3/2 at 72.7 eV from the Fermi level in aluminium (as given by Preobrajenski et al., 2021), with HSE06 made to match r²SCAN on AlCl3 gas instead; N 1s at 405.52 eV in NH3 gas (as given by Jana and Herbert, 2023). ", "known_errors": "Our lab check was on OH, water and small molecules on oxides, half of them on TiO₂. r²SCAN missed 14 measured shifts between two lines of one element in one sample by 0.30 eV on average, or 11% of their mean size (HSE06 by 0.31 eV and PBEsol by 0.29 eV), and by 1.1 at most, and had the right sign in 14 of the 14 of 0.2 eV or more. It missed 4 distances between lines of unlike elements by 0.34 eV on average, or 0.16% (HSE06 by 0.26 eV and PBEsol by 0.53 eV), and by 0.5 at most. That met our own marks. It had no case like this one, with such a species on this sort of substrate, so these values' errors may be larger. The scale of Al is set in a metallic crystal, and carries over to other materials less well. On such scales r²SCAN's binding energies of gases were off from measurements by -0.1 to +0.1 eV for Sn, -1.2 to -0.3 eV for Ti, -1.1 to -0.3 eV for Cr, +0.3 to +0.4 eV for Fe and +0.2 to +0.9 eV for Co (at most 0.3%), and no other element was tested. A distance between such a line and another element's has that error too, and shifts between like compounds should be surer. On the molecules by which we chose the PAW files, r²SCAN's shifts differed on average from those of all-electron PySCF, whose whole core relaxes, by 0.03 eV for F (3%; 8 molecules; 0.01 eV in the final-state part alone), 0.05 eV for C (1%; 10 molecules; 0.03 eV in the final-state part alone), 0.15 eV for Al (6%; 6 molecules; 0.09 eV in the final-state part alone) and 0.04 eV for N (1%; 8 molecules; 0.02 eV in the final-state part alone). In tests on a few insulators and semiconductors, a line moved by 0.03 eV on average and 0.16 at most with the holes twice as far apart, at the same coverage (21 holes, in PBEsol); by 0.03 eV on average and 0.10 at most with a thicker slab (9 holes, in PBEsol); by 0.01 eV on average and 0.08 at most with a finer k-mesh (15 holes, in PBEsol); by 0.03 eV on average and 0.13 at most with a cutoff of 600 eV and exact projectors (9 holes, in r²SCAN). Between our thin slabs of one compound, the distance of the substrate's own lines from each other varies by up to about 0.4 eV (0.7 in SrTiO₃). No shift of a surface species from a free molecule was checked against measurements, and such a one also has the error of the face's vacuum level. The lines are for this coverage, and include the field of the species in the other cells. In three PBEsol tests outside metals, a quarter of the coverage moved a line by 0.14 to 0.37 eV, or 14 to 27% of the species' change to the vacuum level. A line also depends on its structure: bonds 0.02 Å shorter moved one molecule's Hf 4f by 0.22 eV.", "substrate": {"about": "Its own lines are of a hole on one atom near the clean slab's middle, which is only 4 Å under its outermost atoms, moved by their initial-state shifts to the mean of that element's atoms there.", "binding_energy_eV": {"Al 2p3/2": {"r²SCAN": 77.53, "HSE06": 77.4, "PBEsol": 77.48}, "N 1s": {"r²SCAN": 401.11, "HSE06": 401.12, "PBEsol": 401.35}}, "electronic_permittivity_in_the_slab's_middle_in_r²SCAN": 4.3, "change_of_the_vacuum_level_from_the_clean_face's_in_r²SCAN_eV": 1.89}, "lines": [{"line": "F 1s", "atom": "F1", "which_is": "F, bonded to Al of the surface", "atoms_like_it_with_itself": 2, "bond_lengths_ang": {"surface Al": [1.66]}, "height_over_the_clean_face's_outermost_heavy_atom_ang": 1.7, "binding_energy_eV": {"r²SCAN": 688.85, "HSE06": 688.69, "PBEsol": 688.91}, "shifts": [{"from": "free C4F6's F bonded to C (the mean of 4 such atoms, at 694.78 eV in r²SCAN)", "eV": {"r²SCAN": -5.93, "HSE06": -6.14, "PBEsol": -5.85}, "initial-state_part_in_r²SCAN_eV": -4.69, "final-state_part_in_r²SCAN_eV": -1.24}], "in_r²SCAN": {"bader_charge_without_and_with_the_hole_e": [-0.86, -0.01], "species'_gain_of_bader_electrons_with_the_hole": 0.12, "range_of_the_like_atoms'_initial-state_shifts_from_this_one_eV": [0.0, 0.06], "correction_for_the_hole's_images_already_included_eV": 3.57}}, {"line": "F 1s", "atom": "F2", "which_is": "F, bonded to Al of the surface", "atoms_like_it_with_itself": 1, "bond_lengths_ang": {"surface Al": [1.66]}, "height_over_the_clean_face's_outermost_heavy_atom_ang": 1.7, "binding_energy_eV": {"r²SCAN": 689.24, "HSE06": 689.07, "PBEsol": 689.28}, "shifts": [{"from": "free C4F6's F bonded to C (the mean of 4 such atoms, at 694.78 eV in r²SCAN)", "eV": {"r²SCAN": -5.54, "HSE06": -5.76, "PBEsol": -5.48}, "initial-state_part_in_r²SCAN_eV": -4.27, "final-state_part_in_r²SCAN_eV": -1.27}], "in_r²SCAN": {"bader_charge_without_and_with_the_hole_e": [-0.86, -0.01], "species'_gain_of_bader_electrons_with_the_hole": 0.16, "correction_for_the_hole's_images_already_included_eV": 3.57}}, {"line": "C 1s", "atom": "C3", "which_is": "C in C4F3, bonded to 2 C, and to N of the surface", "atoms_like_it_with_itself": 1, "bond_lengths_ang": {"C": [1.45, 1.54], "surface N": [1.3]}, "height_over_the_clean_face's_outermost_heavy_atom_ang": 1.2, "rerun": "So r²SCAN and HSE06 were run again from r²SCAN's own ground state, which stops sooner, with less of that transfer, and those are the values here. Where a transfer is real, the first value may be the better one. PBEsol's correction for the images takes the new dipole too. At first r²SCAN gave 290.97 eV.", "doubt": "Its energy was slow to settle, probably as electrons drifted into a level that the hole pulls down. So every functional's value may include some or all of that transfer, and a measured line may be split, or lie higher. ", "binding_energy_eV": {"r²SCAN": 291.36, "HSE06": 291.63, "PBEsol": 291.31}, "shifts": [{"from": "free C4F6's C bonded to 2 C and F", "eV": {"r²SCAN": -2.8, "HSE06": -2.7, "PBEsol": -2.79}, "initial-state_part_in_r²SCAN_eV": -0.54, "final-state_part_in_r²SCAN_eV": -2.26}], "in_r²SCAN": {"bader_charge_without_and_with_the_hole_e": [0.74, -0.5], "species'_gain_of_bader_electrons_with_the_hole": 1.23, "correction_for_the_hole's_images_already_included_eV": 3.48}}, {"line": "C 1s", "atom": "C4", "which_is": "C in C4F3, bonded to F and C, and to N of the surface", "atoms_like_it_with_itself": 1, "bond_lengths_ang": {"F": [1.3], "C": [1.54], "surface N": [1.27]}, "height_over_the_clean_face's_outermost_heavy_atom_ang": 1.2, "rerun": "So r²SCAN and HSE06 were run again from r²SCAN's own ground state, which stops sooner, with less of that transfer, and those are the values here. Where a transfer is real, the first value may be the better one. PBEsol's correction for the images takes the new dipole too. At first r²SCAN gave 293.08 eV.", "doubt": "Its energy was slow to settle, probably as electrons drifted into a level that the hole pulls down. So every functional's value may include some or all of that transfer, and a measured line may be split, or lie higher. ", "binding_energy_eV": {"r²SCAN": 293.31, "HSE06": 293.61, "PBEsol": 293.18}, "shifts": [{"from": "free C4F6's C bonded to 2 F and C", "eV": {"r²SCAN": -2.79, "HSE06": -2.66, "PBEsol": -2.78}, "initial-state_part_in_r²SCAN_eV": -1.03, "final-state_part_in_r²SCAN_eV": -1.76}], "in_r²SCAN": {"bader_charge_without_and_with_the_hole_e": [1.49, 0.26], "species'_gain_of_bader_electrons_with_the_hole": 1.31, "correction_for_the_hole's_images_already_included_eV": 3.46}}, {"line": "C 1s", "atom": "C5", "which_is": "C in C4F3, bonded to F and C, and to Al of the surface", "atoms_like_it_with_itself": 1, "bond_lengths_ang": {"F": [1.34], "C": [1.36], "surface Al": [2.0]}, "height_over_the_clean_face's_outermost_heavy_atom_ang": 2.0, "binding_energy_eV": {"r²SCAN": 290.25, "HSE06": 290.32, "PBEsol": 290.4}, "shifts": [{"from": "free C4F6's C bonded to 2 F and C", "eV": {"r²SCAN": -5.84, "HSE06": -5.94, "PBEsol": -5.56}, "initial-state_part_in_r²SCAN_eV": -3.86, "final-state_part_in_r²SCAN_eV": -1.98}], "in_r²SCAN": {"bader_charge_without_and_with_the_hole_e": [0.13, -0.59], "species'_gain_of_bader_electrons_with_the_hole": 0.43, "correction_for_the_hole's_images_already_included_eV": 3.61}}, {"line": "F 1s", "atom": "F6", "which_is": "F in C4F3, bonded to C", "atoms_like_it_with_itself": 2, "bond_lengths_ang": {"C": [1.34]}, "height_over_the_clean_face's_outermost_heavy_atom_ang": 3.0, "binding_energy_eV": {"r²SCAN": 691.0, "HSE06": 690.88, "PBEsol": 691.14}, "shifts": [{"from": "free C4F6's F bonded to C (the weighted mean of 6 such atoms, at 694.24 eV in r²SCAN, which lie from 693.71 to 694.79)", "eV": {"r²SCAN": -3.25, "HSE06": -3.41, "PBEsol": -3.09}, "initial-state_part_in_r²SCAN_eV": -1.6, "final-state_part_in_r²SCAN_eV": -1.65}], "in_r²SCAN": {"bader_charge_without_and_with_the_hole_e": [-0.65, 0.06], "species'_gain_of_bader_electrons_with_the_hole": 0.34, "range_of_the_like_atoms'_initial-state_shifts_from_this_one_eV": [0.0, 0.17], "correction_for_the_hole's_images_already_included_eV": 3.82}}, {"line": "F 1s", "atom": "F7", "which_is": "F in C4F3, bonded to C", "atoms_like_it_with_itself": 1, "bond_lengths_ang": {"C": [1.3]}, "height_over_the_clean_face's_outermost_heavy_atom_ang": 2.4, "binding_energy_eV": {"r²SCAN": 691.96, "HSE06": 691.94, "PBEsol": 691.98}, "shifts": [{"from": "free C4F6's F bonded to C (the mean of 4 such atoms, at 694.78 eV in r²SCAN)", "eV": {"r²SCAN": -2.82, "HSE06": -2.89, "PBEsol": -2.78}, "initial-state_part_in_r²SCAN_eV": -1.19, "final-state_part_in_r²SCAN_eV": -1.63}], "in_r²SCAN": {"bader_charge_without_and_with_the_hole_e": [-0.63, 0.06], "species'_gain_of_bader_electrons_with_the_hole": 0.46, "correction_for_the_hole's_images_already_included_eV": 3.65}}, {"line": "C 1s", "atom": "C8", "which_is": "C in C4F3, bonded to F and 2 C", "atoms_like_it_with_itself": 1, "bond_lengths_ang": {"F": [1.33], "C": [1.36, 1.45]}, "height_over_the_clean_face's_outermost_heavy_atom_ang": 2.3, "binding_energy_eV": {"r²SCAN": 291.21, "HSE06": 291.23, "PBEsol": 291.28}, "shifts": [{"from": "free C4F6's C bonded to 2 C and F", "eV": {"r²SCAN": -2.95, "HSE06": -3.1, "PBEsol": -2.81}, "initial-state_part_in_r²SCAN_eV": -1.08, "final-state_part_in_r²SCAN_eV": -1.87}], "in_r²SCAN": {"bader_charge_without_and_with_the_hole_e": [0.59, -0.51], "species'_gain_of_bader_electrons_with_the_hole": 0.41, "correction_for_the_hole's_images_already_included_eV": 3.63}}, {"line": "Al 2p3/2", "atom": "Al9", "which_is": "surface Al bonded to 3 N, and to F of the species", "atoms_like_it_with_itself": 3, "bond_lengths_ang": {"N": [1.87, 1.93, 1.94], "species F": [1.67]}, "height_over_the_clean_face's_outermost_heavy_atom_ang": 0.1, "binding_energy_eV": {"r²SCAN": 78.07, "HSE06": 77.96, "PBEsol": 77.98}, "shifts": [{"from": "the substrate's own line", "eV": {"r²SCAN": 0.54, "HSE06": 0.56, "PBEsol": 0.5}, "initial-state_part_in_r²SCAN_eV": 0.07, "final-state_part_in_r²SCAN_eV": 0.47}], "in_r²SCAN": {"bader_charge_without_and_with_the_hole_e": [2.44, 2.78], "range_of_the_like_atoms'_initial-state_shifts_from_this_one_eV": [-0.08, 0.0], "correction_for_the_hole's_images_already_included_eV": 3.36}}, {"line": "N 1s", "atom": "N10", "which_is": "surface N bonded to 2 Al, and to C of the species", "atoms_like_it_with_itself": 2, "bond_lengths_ang": {"Al": [1.88, 1.93], "species C": [1.27]}, "height_over_the_clean_face's_outermost_heavy_atom_ang": 0.1, "binding_energy_eV": {"r²SCAN": 403.15, "HSE06": 403.23, "PBEsol": 403.26}, "shifts": [{"from": "the substrate's own line", "eV": {"r²SCAN": 2.04, "HSE06": 2.11, "PBEsol": 1.91}, "initial-state_part_in_r²SCAN_eV": 1.58, "final-state_part_in_r²SCAN_eV": 0.46}], "in_r²SCAN": {"bader_charge_without_and_with_the_hole_e": [-1.77, -1.45], "range_of_the_like_atoms'_initial-state_shifts_from_this_one_eV": [0.0, 0.14], "correction_for_the_hole's_images_already_included_eV": 3.46}}, {"line": "Al 2p3/2", "atom": "Al11", "which_is": "surface Al bonded to 3 N, and to C of the species", "atoms_like_it_with_itself": 1, "bond_lengths_ang": {"N": [1.88, 1.88, 1.96], "species C": [2.0]}, "height_over_the_clean_face's_outermost_heavy_atom_ang": 0.2, "binding_energy_eV": {"r²SCAN": 77.93, "HSE06": 77.82, "PBEsol": 77.86}, "shifts": [{"from": "the substrate's own line", "eV": {"r²SCAN": 0.4, "HSE06": 0.42, "PBEsol": 0.38}, "initial-state_part_in_r²SCAN_eV": 0.24, "final-state_part_in_r²SCAN_eV": 0.16}], "in_r²SCAN": {"bader_charge_without_and_with_the_hole_e": [2.38, 2.6], "correction_for_the_hole's_images_already_included_eV": 3.37}}, {"line": "N 1s", "atom": "N12", "which_is": "surface N bonded to 4 Al", "atoms_like_it_with_itself": 2, "bond_lengths_ang": {"Al": [1.84, 1.86, 1.86, 1.93]}, "height_over_the_clean_face's_outermost_heavy_atom_ang": -0.1, "binding_energy_eV": {"r²SCAN": 400.75, "HSE06": 400.76, "PBEsol": 401.02}, "shifts": [{"from": "the substrate's own line", "eV": {"r²SCAN": -0.36, "HSE06": -0.37, "PBEsol": -0.33}, "initial-state_part_in_r²SCAN_eV": -0.67, "final-state_part_in_r²SCAN_eV": 0.31}], "in_r²SCAN": {"bader_charge_without_and_with_the_hole_e": [-2.39, -1.75], "range_of_the_like_atoms'_initial-state_shifts_from_this_one_eV": [0.0, 0.15], "correction_for_the_hole's_images_already_included_eV": 3.33}}], "agreement_of_the_functionals": {"shifts_whose_sign_they_agree_on": 12, "shifts_whose_sign_they_disagree_on": 0, "their_mean_span": "0.19 eV, or 6% of the shifts' mean size"}, "clean_face's_top_atoms'_binding_energies_in_r²SCAN_eV": ["N bonded to 3 Al, 0.0 Å deep: 400.17", "Al bonded to 3 N, 0.2 Å deep: 78.31", "Al bonded to 4 N, 0.8 Å deep: 77.14", "N bonded to 4 Al, 0.8 Å deep: 401.69"], "structure": {"about": "In Å, with z along the outward normal. The atoms with lines are numbered, and the rest of the species and the slab's nearest atoms follow.", "cell_ang": [[10.556, 0.0, 0.0], [-4.685, 8.773, 0.0], [0.0, 0.0, 23.0]], "atoms": ["F1 0.00 0.00 0.00", "F2 2.39 -4.49 0.05", "C3 3.40 -1.41 -0.45", "C4 1.95 -1.91 -0.44", "C5 5.24 -2.70 0.34", "F6 5.89 -3.24 1.38", "F7 1.45 -2.19 0.73", "C8 4.24 -1.84 0.65", "Al9 2.55 1.96 -1.55", "N10 1.34 -2.09 -1.54", "Al11 5.46 -3.45 -1.50", "N12 -1.11 2.12 -1.78", "F 2.85 1.42 0.00", "F 3.85 -1.58 1.89", "N 3.83 -0.89 -1.56", "Al 2.70 -4.96 -1.51", "Al -0.22 0.50 -1.57", "Al 0.17 3.11 -2.66", "Al -2.72 1.62 -2.56", "N 1.69 3.61 -1.74", "Al 2.32 -0.94 -2.67", "N 6.71 -2.48 -2.52", "N 3.95 -3.96 -2.48", "Al -0.32 -2.60 -2.39", "N 4.24 1.96 -2.46", "N 1.45 0.70 -2.53", "Al 7.68 -4.11 -2.55", "N 1.17 -5.43 -2.50", "N -1.18 -0.91 -2.48", "N -2.37 1.20 -4.36", "N 0.38 2.70 -4.44", "Al -5.40 0.28 -2.38", "N 2.71 -1.67 -4.31", "Al -0.51 -5.49 -1.80", "N -3.76 0.43 -1.66", "Al 4.01 2.46 -4.32", "N 0.01 -3.12 -4.24", "N -1.31 -3.91 -1.66"]}, "run_times": ["the ground state of a slab in VASP, in PBEsol and then r²SCAN and then HSE06, with its answer to a field (106 atoms): 718 s on 16 vCPUs (Intel Xeon).", "a core hole of a slab in VASP, in PBEsol and then r²SCAN and then HSE06, 12 runs (106 atoms): 338 to 816 s each on 16 vCPUs (AMD EPYC, Intel Xeon).", "a core hole of a slab in VASP, in r²SCAN and then HSE06, 2 runs (106 atoms): 408 to 713 s each on 16 vCPUs (AMD EPYC)."]}